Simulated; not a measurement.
{"formula": "ZnTiSiO5", "space_group": "Cc", "property": "electric field gradients and quadrupole couplings", "method": {"name": "r²SCAN", "program": "dft", "known_error": "In our tests on 74 crystals, 83 quadrupole couplings of various elements lay typically 10% from the measured ones, and within 25% four times in five, though small ones can be far off."}, "notes": ["The gradients are for atoms at rest. Vzz is the tensor's principal value of largest size. A coupling is the size of eQVzz/h, for the isotope's tabulated quadrupole moment Q (Stone, IAEA, INDC(NDS)-0833, 2021). A site's number counts its element's sites in the structure's order.", "The remaining notes are on the crystal's structure and ground state.", "In a wide-gap oxide of Ti, V, Nb, Ta, Mo or W, the gap in r²SCAN is typically 0 to 15% below the measured edge of absorption, by our tests."], "caution": "Some of these results are doubtful; see the notes after them.", "values": {"sites": {"Zn": {"Vzz_1e21_V_per_m2": 9.72, "asymmetry": 0.76, "Vzz_axis": "at 76° to its shortest bond (to O)", "isotope": "67Zn", "quadrupole_coupling_size_MHz": 28.7, "highest_NQR_line_MHz": 7.89}, "Ti": {"Vzz_1e21_V_per_m2": -2.34, "asymmetry": 0.47, "isotope": "49Ti", "quadrupole_coupling_size_MHz": 14.0, "highest_NQR_line_MHz": 2.93}, "Si": {"Vzz_1e21_V_per_m2": -0.96, "asymmetry": 0.28}, "O1": {"Vzz_1e21_V_per_m2": 5.47, "asymmetry": 0.92, "isotope": "17O", "quadrupole_coupling_size_MHz": 3.39, "highest_NQR_line_MHz": 0.908}, "O2": {"Vzz_1e21_V_per_m2": -3.55, "asymmetry": 0.91, "isotope": "17O", "quadrupole_coupling_size_MHz": 2.19, "highest_NQR_line_MHz": 0.589}, "O3": {"Vzz_1e21_V_per_m2": 5.55, "asymmetry": 0.95, "isotope": "17O", "quadrupole_coupling_size_MHz": 3.44, "highest_NQR_line_MHz": 0.916}, "O4": {"Vzz_1e21_V_per_m2": 5.06, "asymmetry": 0.31, "isotope": "17O", "quadrupole_coupling_size_MHz": 3.13, "highest_NQR_line_MHz": 0.921}, "O5": {"Vzz_1e21_V_per_m2": -6.53, "asymmetry": 0.77, "isotope": "17O", "quadrupole_coupling_size_MHz": 4.04, "highest_NQR_line_MHz": 1.11}}}, "structure": {"cell": {"a": 7.099, "b": 8.088, "c": 7.268, "beta": 115.95}, "sites": [["Zn", "4a", 0, 0.2072, 0], ["Ti", "4a", 0.1207, 0.4926, 0.3513], ["Si", "4a", 0.1398, 0.154, 0.6275], ["O", "4a", 0.0749, 0.2723, 0.773], ["O", "4a", 0.1373, 0.4114, 0.1265], ["O", "4a", 0.2091, 0.2741, 0.4873], ["O", "4a", 0.3397, 0.0425, 0.7721], ["O", "4a", 0.4517, 0.4715, 0.9916]], "relaxed_in": "r²SCAN", "starting_structure": "a calculated one from the Alexandria database"}, "ground_state": {"method": "r²SCAN", "program": "dft", "energy_above_hull_meV_per_atom": 52, "magnetic_order": "none"}, "notes_on_the_results": {"notes": ["Where the asymmetry is near 1, Vzz's sign and axis say little."]}, "run_times": {"this_property": ["r²SCAN single point with electric field gradients (16 atoms, 243 k-points): 11 s on 16 vCPUs (AMD EPYC)."]}}